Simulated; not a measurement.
{"formula": "Ca3Sn", "space_group": "P6_3/m", "property": "relaxed structure and formation energy", "method": {"name": "r²SCAN", "program": "dft", "known_error": "On alloys and other crystals with few anions or none in our tests, it missed measured formation enthalpies by 0.05 eV per atom and volumes by 1.5% on average. Its competing phases and elements may have used any of our builds. Put on one zero, their energies agreed within 0.13 meV per atom in nine of ten, but about one magnetic run in fifty ended in another state."}, "notes": ["A learned potential took the relaxation's first steps, and DFT finished it. No distortion of lower symmetry was looked for, except any that an order of spins or orbitals brings, so the crystal may be unstable against one.", "The values with spin–orbit coupling rest on a further run, with no atom moved. All the others leave it out.", "The hull is built from a list of measured and predicted phases of these elements, in the same method. Most of those were relaxed by a learned potential and then loosely by DFT, which in a few left the potential's cell as it was.", "The states at the Fermi level are averaged over about 0.1 eV.", "The formation energy is relative to fcc Ca and grey Sn.", "r²SCAN puts grey tin, the reference for Sn, about 0.1 eV per atom too far below white tin, the metal (against the real difference in Mehl et al., arXiv:2010.07168). So a metal's formation energy can be about 0.1 eV too high for each Sn atom, as our fit to measured intermetallics also finds, with a wide scatter. That changes its energy above the hull only where elemental Sn is a competing phase."], "values": {"formation_energy_eV_per_atom": -0.527, "energy_above_hull_meV_per_atom": 48, "cohesive_energy_eV_per_atom": 2.9, "band_gap_eV": 0.0, "states_at_fermi_level_per_eV_per_atom": 0.3, "unenhanced_sommerfeld_coefficient_mJ_per_K2_per_mol_of_atoms": 0.7, "density_g_per_cm3": 3.13, "volume_Å3_per_atom": 31.66, "magnetic_order": "none", "formation_energy_with_spin_orbit_eV_per_atom": -0.527, "band_gap_with_spin_orbit_eV": 0.0, "states_at_fermi_level_with_spin_orbit_per_eV_per_atom": 0.3, "dimensions_of_bonding": 3, "is_polar": false, "nearest_neighbours_Å": {"Ca–Sn": 3.33}, "neighbours": {"Ca": "4 Sn (1 at 3.33, 2 at 3.44 and 1 at 3.93 Å) and 8 Ca (2 at 3.52, 4 at 3.54 and 2 at 3.82 Å)", "Sn": "12 Ca (3 at 3.33, 6 at 3.44 and 3 at 3.93 Å) [anticuboctahedron]"}, "lowest_mixture_of_other_formulas": [{"formula": "Ca2Sn", "space_group": "Pnma", "share_of_atoms": 0.75, "formation_energy_eV_per_atom": -0.766, "structure_is_from": "the Materials Project"}, {"formula": "Ca", "share_of_atoms": 0.25}], "energy_above_that_mixture_meV_per_atom": 48}, "structure": {"cell": {"a": 7.258, "c": 5.551}, "sites": [["Ca", "6h", 0.3472, 0.1317, 0.25], ["Sn", "2c", "1/3", "2/3", 0.25]], "relaxed_in": "r²SCAN", "before_relaxation": {"source": "a guess, made by putting other elements into another crystal's structure, and relaxing or resizing it with learned potentials", "space_group": "P6_3/m", "cell": {"a": 7.412, "c": 5.463}, "sites": [["Ca", "6h", 0.3494, 0.1133, 0.25], ["Sn", "2c", "1/3", "2/3", 0.25]]}}, "notes_on_the_results": {"notes": ["Another structure of this formula, one built by analogy in space group P6_3/mmc, lies 3 meV per atom above the crystal, which counts as a tie, and its volume is about 2% smaller.", "No moments survive from a start with parallel spins.", "Its electrons could fill whole bands, but these overlap the next by at least 0.71 eV."]}, "run_times": {"relaxation_and_ground_state": ["The learned potential PET-MAD, first guess at the structure, which DFT may not use (8 atoms): 6 s on 4 vCPUs (AMD EPYC).", "r²SCAN single point, 4 runs (8 atoms): from 7 s (175 k-points, light settings) to 14 s (441 k-points) on 4 vCPUs (AMD EPYC), summing to 46 s.", "r²SCAN relaxation (8 atoms, 175 k-points, 5 steps): 8 s on 16 vCPUs (AMD EPYC).", "r²SCAN single point with band energies (8 atoms, 252 k-points, bands at 121 k-points): 9 s on 16 vCPUs (AMD EPYC).", "r²SCAN single point with density of states (8 atoms, 96 k-points, 768-point k-mesh for the density of states): 14 s on 4 vCPUs (AMD EPYC).", "r²SCAN+SOC single point with density of states (8 atoms, 96 k-points, 768-point k-mesh for the density of states): 18 s on 16 vCPUs (AMD EPYC).", "Together these used 14 vCPU-minutes."]}}